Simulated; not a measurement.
{"formula": "MgAg2Ga3", "space_group": "Pmc2_1", "property": "relaxed structure and formation energy", "method": {"name": "r²SCAN", "program": "dft", "known_error": "On alloys and other crystals with few anions or none in our tests, it missed measured formation enthalpies by 0.05 eV per atom and volumes by 1.5% on average. Its competing phases and elements may have used any of our builds. Put on one zero, their energies agreed within 0.13 meV per atom in nine of ten, but about one magnetic run in fifty ended in another state."}, "notes": ["A learned potential took the relaxation's first steps, and DFT finished it. No distortion of lower symmetry was looked for, except any that an order of spins or orbitals brings, so the crystal may be unstable against one.", "The hull is built from a list of measured and predicted phases of these elements, in the same method. Most of those were relaxed by a learned potential and then loosely by DFT, which in a few left the potential's cell as it was.", "In our tests the cohesive energies of 22 transition metals missed by 0.4 eV per atom on average, and a compound carries its elements' errors in proportion.", "The states at the Fermi level are averaged over about 0.1 eV.", "A label such as Ag1 counts that element's sites, in the structure's order.", "The formation energy is relative to hcp Mg, fcc Ag and α-Ga.", "Our list of phases has no other structure of this formula, so none was compared."], "structure": {"cell": {"a": 4.433, "b": 9.329, "c": 5.139}, "sites": [["Mg", "2a", 0, 0.0961, 0], ["Ag", "2a", 0, 0.2329, 0.4947], ["Ag", "2b", 0.5, 0.4148, 0.6669], ["Ga", "2a", 0, 0.4274, 0.9915], ["Ga", "2b", 0.5, 0.0891, 0.6441], ["Ga", "2b", 0.5, 0.2715, 0.1738]], "relaxed_in": "r²SCAN", "before_relaxation": {"source": "a calculated one from the Alexandria database", "space_group": "Pmc2_1", "cell": {"a": 4.668, "b": 9.336, "c": 5.054}, "sites": [["Mg", "2a", 0, 0.0941, 0], ["Ag", "2a", 0, 0.2359, 0.4931], ["Ag", "2b", 0.5, 0.4148, 0.6644], ["Ga", "2a", 0, 0.4245, 0.9906], ["Ga", "2b", 0.5, 0.0927, 0.6453], ["Ga", "2b", 0.5, 0.2714, 0.1677]]}}, "values": {"formation_energy_eV_per_atom": 0.007, "energy_above_hull_meV_per_atom": 94, "cohesive_energy_eV_per_atom": 2.65, "band_gap_eV": 0.0, "states_at_fermi_level_per_eV_per_atom": 0.3, "unenhanced_sommerfeld_coefficient_mJ_per_K2_per_mol_of_atoms": 0.72, "density_g_per_cm3": 7.02, "volume_Å3_per_atom": 17.71, "magnetic_order": "none", "dimensions_of_bonding": 3, "is_polar": true, "nearest_neighbours_Å": {"Ag–Ga": 2.7, "Mg–Ag": 2.84}, "neighbours": {"Mg": "3 Ag (1 at 2.84, 1 at 2.89 and 1 at 3.07 Å), 7 Ga at 2.87 to 3.09 Å and 2 Mg at 3.13 Å [anticuboctahedron]", "Ag1": "7 Ga (4 at 2.70 to 2.79 and 3 at 3.13 to 3.17 Å), 3 Mg (1 at 2.84, 1 at 2.89 and 1 at 3.07 Å) and 2 Ag at 2.93 Å [anticuboctahedron]", "Ag2": "8 Ga at 2.78 to 3.04 Å and 4 Ag (2 at 2.93 and 2 at 3.02 Å) [anticuboctahedron]", "Ga1": "7 Ag at 2.78 to 3.17 Å, 4 Ga (2 at 2.81 and 2 at 2.91 Å) and 1 Mg at 3.09 Å [anticuboctahedron]", "Ga2": "3 Ag (2 at 2.70 and 1 at 3.04 Å), 4 Mg (2 at 2.87 and 2 at 2.91 Å) and 4 Ga (1 at 2.96, 2 at 3.06 and 1 at 3.21 Å)", "Ga3": "5 Ag (2 at 2.79, 1 at 2.87 and 2 at 2.93 Å), 4 Ga (2 at 2.81, 1 at 2.96 and 1 at 3.21 Å) and 2 Mg at 2.90 Å"}, "lowest_mixture_of_other_formulas": [{"formula": "Mg2Ga5", "space_group": "I4/mmm", "share_of_atoms": 0.569, "formation_energy_eV_per_atom": -0.137, "structure_is_from": "the Materials Project"}, {"formula": "Ag7Ga2", "space_group": "P-62m", "share_of_atoms": 0.412, "formation_energy_eV_per_atom": -0.014, "structure_is_by_analogy": true}, {"formula": "Mg2Ag6Ga", "space_group": "P4_2/mnm", "share_of_atoms": 0.019, "formation_energy_eV_per_atom": -0.114, "structure_is_from": "Alexandria"}], "energy_above_that_mixture_meV_per_atom": 94}, "notes_on_the_results": {"notes": ["No lower state came from starting with parallel spins."]}, "run_times": {"relaxation_and_ground_state": ["The learned potential PET-MAD, first guess at the structure, which DFT may not use (12 atoms): 11 s on 4 vCPUs (Intel Xeon).", "r²SCAN single point, 4 runs (12 atoms): from 21 s (168 k-points, light settings) to 38 s (168 k-points, spin-polarised, light settings) on 4 vCPUs, summing to 1.9 min.", "r²SCAN single point (12 atoms, 432 k-points): 19 s on 16 vCPUs (Intel Xeon).", "r²SCAN relaxation (12 atoms, 180 k-points, 9 steps): 24 s on 16 vCPUs (Intel Xeon).", "r²SCAN single point with band energies (12 atoms, 216 k-points, bands at 195 k-points): 25 s on 16 vCPUs (Intel Xeon).", "Together these used 27 vCPU-minutes."]}}